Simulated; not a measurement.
{"formula": "V12Sn3P", "space_group": "Pmmm", "property": "magnetic ground state among collinear orders", "method": {"name": "r²SCAN", "program": "dft", "known_error": "On metals of V to Ni other than oxides and halides in our tests, it told rightly whether a magnet has a net moment or is an antiferromagnet in 82 of 96, made strong magnets' net moments 14% too large on average, and gave moments to 13 of 22 that have no magnetic order. Its competing phases and elements may have used any of our builds. Put on one zero, their energies agreed within 0.13 meV per atom in nine of ten, but about one magnetic run in fifty ended in another state."}, "notes": ["The moments are spins alone, and a site's is that within a sphere whose radius is about 0.4 of its atom's shortest bond.", "A label such as V1 counts that element's sites, in the structure's order.", "The values with spin–orbit coupling rest on a further run, with no atom moved and the spins started along c. All the others leave it out.", "Plain r²SCAN's moments in the antiferromagnetic metals that we tested were about right where the measured ones are large, but 1 to 2 μB too high where those are about 2 μB or less. Plain r²SCAN also gives moments, small or large, to many metals that have no magnetic order."], "caution": "Some of these results are doubtful; see the notes after them.", "values": {"magnetic_order": "antiferromagnetic", "kind_of_order_is_decided_in_this_method": true, "net_moment_μB_per_formula_unit": 0.0, "site_moments_μB": {"V1": [1.19, -1.19], "V3": [1.17, -1.17], "V4": [0.43, -0.43]}, "with_spin_orbit": {"sizes_of_spin_moments_μB": {"V": {"from": 0.0, "to": 1.19}}}, "without_it_on_the_same_k_points": {"sizes_of_spin_moments_μB": {"V": {"from": 0.0, "to": 1.19}}}, "list_of_orders": [{"order": "spins opposed in all of the V1–V1 pairs at 2.39 Å and all of the V3–V3 pairs at 7.29 Å (0.2 to 0.6 μB on only 2/3 of the V)", "energy_meV_per_magnetic_atom": -1.3}, {"order": "parallel spins (0.2 μB on only 1/3 of the V)", "energy_meV_per_magnetic_atom": 0}, {"order": "no moments", "energy_meV_per_magnetic_atom": 1.9}]}, "structure": {"cell": {"a": 4.865, "b": 4.875, "c": 9.814}, "sites": [["V", "2m", 0, 0.2465, 0], ["V", "2n", 0, 0.2664, 0.5], ["V", "2s", 0.5, 0, 0.1259], ["V", "2s", 0.5, 0, 0.3844], ["V", "4x", 0.2621, 0.5, 0.2688], ["Sn", "1f", 0.5, 0.5, 0], ["Sn", "2q", 0, 0, 0.2535], ["P", "1h", 0.5, 0.5, 0.5]], "relaxed_in": "r²SCAN", "starting_structure": "a calculated one, made by putting other elements into a structure from the Materials Project or the Crystallography Open Database and relaxing it with the learned potential PET-OMat"}, "ground_state": {"method": "r²SCAN", "program": "dft", "energy_above_hull_meV_per_atom": 61}, "notes_on_the_results": {"notes": ["By their coarse meshes of k-points, the list's energies can be several meV off.", "Spins are opposed in all of the V1–V1 pairs at 2.40 Å and in all of the V3–V3 pairs at 2.47 Å. The spins form alternating (012) layers, 1.7 Å apart.", "This is the lowest state found from 13 collinear starts. The list's distances and energies, per magnetic atom, are from rougher runs with fewer k-points, on the structure relaxed from parallel spins. The order that ends lowest has all of V4–V4 at 2.26 Å, all of V1–V1 at 2.39 Å and all of V3–V3 at 7.29 Å opposed. With the two compared states relaxed and with the full k-points, this state lies 9.0 meV per magnetic atom below parallel spins. The list leaves out further states, from +2.2 up. The atoms that count as magnetic here are 1/3 of the V.", "In its magnetic order, a distortion strains the crystal by up to 0.7% and shifts atoms by up to 0.07 Å, which is averaged out in the structure that is given."]}}